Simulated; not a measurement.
{"formula": "Nb4WSe10", "space_group": "R3m", "property": "magnetic ground state among collinear orders", "method": {"name": "r²SCAN+rVV10", "program": "dft", "known_error": "On metals with no moment on V to Ni or in an f shell in our tests, it told rightly whether a magnet has a net moment or is an antiferromagnet in 4 of 7, gave moments to 7 of 18 that have no magnetic order, and made weak magnets' moments several times too large. Its competing phases and elements may have used any of our builds. Put on one zero, their energies agreed within 0.13 meV per atom in nine of ten, but about one magnetic run in fifty ended in another state."}, "notes": ["The moments are spins alone, and a site's is that within a sphere whose radius is about 0.4 of its atom's shortest bond.", "A label such as Nb1 counts that element's sites, in the structure's order.", "The values with spin–orbit coupling rest on a further run, with no atom moved and the spins started along c. All the others leave it out.", "r²SCAN+rVV10 can give a metal moments that are too large, or that the real one lacks, and can choose the wrong order."], "caution": "Some of these results are doubtful; see the notes after them.", "structure": {"cell": {"a": 3.437, "c": 97.058}, "sites": [["Nb", "3a", 0, 0, 0], ["Nb", "3a", 0, 0, 0.2006], ["Nb", "3a", 0, 0, 0.4002], ["Nb", "3a", 0, 0, 0.8004], ["W", "3a", 0, 0, 0.6004], ["Se", "3a", 0, 0, 0.0496], ["Se", "3a", 0, 0, 0.0842], ["Se", "3a", 0, 0, 0.2504], ["Se", "3a", 0, 0, 0.2837], ["Se", "3a", 0, 0, 0.4498], ["Se", "3a", 0, 0, 0.4844], ["Se", "3a", 0, 0, 0.6494], ["Se", "3a", 0, 0, 0.684], ["Se", "3a", 0, 0, 0.85], ["Se", "3a", 0, 0, 0.8846]], "relaxed_in": "r²SCAN+rVV10", "starting_structure": "a calculated one, made by putting other elements into a structure from the Materials Project or the Crystallography Open Database and relaxing it with the learned potential PET-OMat"}, "values": {"magnetic_order": "ferromagnetic", "kind_of_order_is_decided_in_this_method": false, "net_moment_μB_per_formula_unit": 3.52, "magnetisation_T": 0.12, "site_moments_μB": {"Nb1": 0.52, "Nb2": 0.52, "Nb3": 0.53, "Nb4": 0.53}, "spin_polarisation_at_fermi_level_percent": -67, "with_spin_orbit": {"sizes_of_spin_moments_μB": {"Nb": 0.53}, "net_spin_moment_μB_per_formula_unit": 3.55}, "without_it_on_the_same_k_points": {"sizes_of_spin_moments_μB": {"Nb": 0.53}, "net_spin_moment_μB_per_formula_unit": 3.56}, "list_of_orders": [{"order": "spins opposed in none of the Nb2–Nb4 pairs at 6.79 Å, none of the Nb1–Nb3 pairs at 6.79 Å and all of the Nb1–Nb2 pairs at 13.04 Å", "energy_meV_per_magnetic_atom": 0.0}, {"order": "parallel spins", "energy_meV_per_magnetic_atom": 0}, {"order": "spins opposed in all of the Nb2–Nb4 pairs at 6.79 Å, none of the Nb1–Nb3 pairs at 6.79 Å and none of the Nb1–Nb2 pairs at 13.04 Å", "energy_meV_per_magnetic_atom": 0.8}]}, "ground_state": {"method": "r²SCAN+rVV10", "program": "dft", "energy_above_hull_meV_per_atom": 13}, "notes_on_the_results": {"notes": ["By their coarse meshes of k-points, the list's energies can be several meV off.", "The polarisation is averaged over about 0.1 eV, and is negative since it favours the minority spin.", "The crystal's relaxation moved far from the starting structure.", "The magnetic order is undecided, since the lowest states are too close to rank with confidence. One of them has opposed spins and no net moment, and the values are for another.", "No state is clearly lower than this one, of those found from 39 collinear starts. The list's distances and energies, per Nb, are from rougher runs with fewer k-points, on the structure relaxed from parallel spins. With the two compared states relaxed and with the full k-points, the best other state lies 0.3 meV per Nb lower. That is so slight that parallel spins are shown by convention. The list leaves out further states, from +0.8 up."]}}